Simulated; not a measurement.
{"formula": "SrZn3In", "space_group": "I4mm", "property": "optical response and colour of a metal", "method": {"name": "r²SCAN", "program": "dft", "known_error": "In our tests on 21 metals, its reflectance near 633 nm missed the measured one by 4 percentage points in the median, but by 19 to 28 in copper, TiN and AuAl₂, and in an earlier test by 38 in VN."}, "notes": ["The spectrum is that of independent particles, without local fields or spin–orbit coupling. The free electrons' damping isn't calculated, but taken as 0.1 eV. The transitions between bands are smeared by 0.1 eV, and their lifetimes, which would smooth peaks and dips, are left out.", "A reflectance is a flat surface's at normal incidence, and the colour is that of its mirror reflection in daylight. They and ε are means over polarisations. The film is free-standing and has that mean ε, and the sunlight is AM1.5G. The sphere is far smaller than the wavelength, and a value for a range is a mean over photon energy. The dip is the lowest clear local minimum from 390 to 750 nm, and its place is only rough.", "The lowest plasmon is taken as the first energy at which ε₁ rises through zero with an ε₂ under 2, or under 5 if that zero is sharp. The strongest peak of energy loss can lie far higher. Over 8 eV ε₁ often grazes zero, so the plasmon can be many eV wide, and another zero could have counted. Its energy hasn't been tested against measurement."], "values": {"unscreened_plasma_energy_of_free_electrons_eV": 6.01, "polarisation_of_plasmon_and_onset": "none, as they are those of the mean ε", "lowest_plasmon_eV": 11.12, "interband_onset_eV": null, "reflectance_percent": {"450 nm": 51, "550 nm": 68, "633 nm": 65, "650 nm": 64}, "permittivity_at_633_nm": {"ε1": -8.5, "ε2": 20}, "dip_in_reflectance": {"wavelength_nm": 420, "reflectance_percent": 46}, "interband_ε2": {"0.5 eV": 48, "0.75 eV": 31, "1 eV": 28, "1.25 eV": 23, "1.5 eV": 18, "2 eV": 19, "3 eV": 9.9, "5 eV": 3.9}, "plasmonic_quality_−ε1/ε2_at_633_nm": 0.42, "colour_CIELAB": {"L*": 85, "a*": -7, "b*": 13, "C*": 15}, "sunlight_absorbed_by_an_opaque_piece_percent": 32, "daylight_through_a_10_nm_film_percent": 26, "width_of_hyperbolic_range_eV": 0.0, "absorption_of_a_small_sphere_in_water_um2_per_um3": {"400 to 700 nm": 22, "700 to 1350 nm": 5.0}, "mean_interband_ε2_from_800_to_2500_nm": 28}, "structure": {"cell": {"a": 4.479, "c": 10.985}, "sites": [["Sr", "2a", 0, 0, 0], ["Zn", "2a", 0, 0, 0.3761], ["Zn", "4b", 0, 0.5, 0.2649], ["In", "2a", 0, 0, 0.624]], "relaxed_in": "r²SCAN", "starting_structure": "a calculated one from the Alexandria database"}, "ground_state": {"method": "r²SCAN", "program": "dft", "energy_above_hull_meV_per_atom": 71, "magnetic_order": "none"}, "notes_on_the_results": {"notes": ["With the transitions between bands, the lowest plasmon lies at 11.12 eV, where the mean ε₁ rises through zero and ε₂, with the free electrons' part, is 0.52.", "Up to 8 eV, the mean ε₂ of the transitions between bands has a local peak of 12 at 3.3 eV. It is already over 1 at 0.3 eV, the lowest energy that is looked at, so no onset is given. A clear window, in which it stays under 1 just above the plasmon, is looked for only where the plasmon lies under 5 eV.", "At 633 nm, depending on the polarisation, it reflects 64% across c and 67% along c, a contrast of 3 points.", "The absorption of a small sphere of it in water has no strong, clear peak between 0.5 and 5 eV, but rises to 133 μm² per μm³ by 5 eV. The sphere's plasmon needs ε₁ near −3.5 and a small ε₂.", "From 2.72 eV to 3.00 eV, ε₁ is negative for one polarisation and positive for another. But to count as hyperbolic it has to be larger in size than ε₂ in both, and no such range is 0.05 eV wide. Within that stretch it comes nearest at 2.88 eV, where ε is −3.9 + 8.5i across c and 0.56 + 9.1i along c.", "The remaining notes are on the crystal's structure and ground state.", "The crystal's relaxation began in space group Fmm2 with 5 atoms in the primitive cell, and ended within 0.03 Å of the higher symmetry of space group I4mm."]}, "run_times": {"this_property": ["r²SCAN single point with independent-particle optics (5 atoms, 512 k-points, 68 bands, k·p interpolation between the k-points): 55 s on 4 vCPUs (AMD EPYC)."]}}